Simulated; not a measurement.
{"formula": "CoCrS3", "space_group": "P2_1/m", "property": "phonon spectrum", "method": {"name": "harmonic phonons by finite displacements in r²SCAN", "program": "The DFT code for the forces and phonopy 4.13 for the interpolation, with our own scripts for the force constants and sums", "known_error": "In our tests of r²SCAN on magnetic insulators, mostly with a U, the highest optical frequency at Γ, without any longitudinal shift, was typically 1% from the measured one and at worst 35% (17 crystals), and the entropy, which lacks the spins' part, up to 22% too low (4)."}, "notes": ["The force constants are from frozen waves at 8 distinct wavevectors, on a superlattice that is at least 6 Å across.", "On a superlattice under 10 Å across the displacements may be off by 5% or more, since it has few of the long waves on which they rest.", "The sums over the modes are given whether or not the crystal survives to each temperature, and leave out anharmonicity, thermal expansion and the spins' part.", "An instability between the calculated wavevectors could be missed, as could a weak one to a uniform strain.", "The Debye temperature is that of a Debye spectrum with the same mean frequency, and can lie far from the usual one, which rests on the sound waves.", "The dispersion's lines are in the reciprocal axes of the conventional cell, and run from Γ up to the wave that doubles the primitive cell. A point with * is interpolated, which is least sure for the lowest branches, and can make a real mode imaginary. On a superlattice under 10 Å across, a low mode with * can be off by half or more, as one was in our test of HfVGe. Without the LO–TO splitting, its longitudinal modes may be too low at ζ = 0, and any interpolated point is less sure.", "Wavevectors q are in the reciprocal axes of the conventional cell.", "The remaining notes are on the crystal's structure and ground state.", "r²SCAN can choose the wrong magnetic order, or give one to a crystal that really has none."], "caution": "Some of these results are doubtful; see the notes after them.", "structure": {"cell": {"a": 5.876, "b": 3.365, "c": 8.476, "beta": 103.63}, "sites": [["Co", "2e", 0.2352, 0.25, 0.4884], ["Cr", "2e", 0.3565, 0.25, 0.8368], ["S", "2e", 0.5393, 0.25, 0.3567], ["S", "2e", 0.7367, 0.25, 0.0016], ["S", "2e", 0.9747, 0.25, 0.6422]], "relaxed_in": "r²SCAN", "starting_structure": "a calculated one from the Alexandria database"}, "values": {"has_imaginary_modes": false, "highest_frequency_cm-1": 396, "optical_frequencies_at_gamma_cm-1": [108, 119, 130, 157, 167, 190, 194, 228, 246, 249, 254, 263, 287, 305, 312, 319, 323, 324, 326, 334, 345, 360, 361, 364, 364, 390, 391], "frequencies_at_zone_boundary_cm-1": {"q = (0, 0, 1/2)": [41, 58, 82, 87, 91, 125, 153, 164, 190, 194, 240, 248, 249, 257, 261, 282, 307, 315, 318, 320, 324, 329, 341, 344, 361, 362, 365, 366, 388, 394], "q = (1/2, 0, 1/2)": [65, 72, 103, 114, 130, 141, 146, 153, 160, 192, 206, 229, 261, 262, 269, 282, 304, 305, 317, 317, 325, 330, 344, 352, 357, 360, 361, 363, 380, 392], "q = (1/2, 0, 0)": [78, 83, 110, 113, 119, 135, 147, 157, 162, 173, 208, 240, 263, 268, 273, 277, 299, 312, 317, 318, 323, 328, 344, 349, 358, 361, 362, 367, 377, 396], "q = (0, 1/2, 0)": [141, 141, 155, 155, 171, 171, 207, 207, 221, 221, 238, 238, 270, 270, 297, 297, 307, 307, 309, 309, 326, 326, 333, 333, 338, 338, 353, 353, 367, 367], "q = (1/2, 1/2, 1/2)": [142, 142, 158, 158, 178, 178, 192, 192, 205, 205, 253, 253, 271, 271, 281, 281, 307, 307, 312, 312, 331, 331, 337, 337, 342, 342, 360, 360, 368, 368], "q = (1/2, 1/2, 0)": [144, 144, 158, 158, 177, 177, 194, 194, 210, 210, 249, 249, 273, 273, 282, 282, 307, 307, 314, 314, 322, 322, 335, 335, 349, 349, 359, 359, 368, 368], "q = (0, 1/2, 1/2)": [147, 147, 154, 154, 171, 171, 205, 205, 220, 220, 243, 243, 267, 267, 296, 296, 304, 304, 311, 311, 326, 326, 333, 333, 338, 338, 353, 353, 366, 366]}, "dispersion_cm-1": {"(ζ, 0, 0)": {"ζ = 0": [0, 0, 0, 108, 119, 130, 157, 167, 190, 194, 228, 246, 249, 254, 263, 287, 305, 312, 319, 323, 324, 326, 334, 345, 360, 361, 364, 364, 390, 391], "ζ = 1/4*": [47, 53, 81, 109, 124, 132, 153, 158, 174, 175, 232, 242, 258, 264, 268, 276, 302, 313, 318, 320, 323, 327, 336, 349, 358, 361, 363, 366, 385, 393], "ζ = 1/2": [78, 83, 110, 113, 119, 135, 147, 157, 162, 173, 208, 240, 263, 268, 273, 277, 299, 312, 317, 318, 323, 328, 344, 349, 358, 361, 362, 367, 377, 396]}, "(0, ζ, 0)": {"ζ = 0": [0, 0, 0, 108, 119, 130, 157, 167, 190, 194, 228, 246, 249, 254, 263, 287, 305, 312, 319, 323, 324, 326, 334, 345, 360, 361, 364, 364, 390, 391], "ζ = 1/4*": [81, 98, 136, 137, 148, 159, 164, 194, 206, 227, 242, 243, 244, 257, 279, 282, 310, 311, 317, 320, 322, 330, 334, 336, 344, 347, 364, 366, 371, 374], "ζ = 1/2": [141, 141, 155, 155, 171, 171, 207, 207, 221, 221, 238, 238, 270, 270, 297, 297, 307, 307, 309, 309, 326, 326, 333, 333, 338, 338, 353, 353, 367, 367]}, "(0, 0, ζ)": {"ζ = 0": [0, 0, 0, 108, 119, 130, 157, 167, 190, 194, 228, 246, 249, 254, 263, 287, 305, 312, 319, 323, 324, 326, 334, 345, 360, 361, 364, 364, 390, 391], "ζ = 1/4*": [26, 35, 55, 98, 101, 144, 150, 161, 190, 194, 234, 247, 251, 254, 262, 285, 305, 316, 318, 321, 321, 331, 335, 346, 361, 362, 364, 365, 388, 393], "ζ = 1/2": [41, 58, 82, 87, 91, 125, 153, 164, 190, 194, 240, 248, 249, 257, 261, 282, 307, 315, 318, 320, 324, 329, 341, 344, 361, 362, 365, 366, 388, 394]}}, "density_of_states": {"bin_width_cm-1": 20, "percent_of_modes": [0, 0, 1, 1, 2, 3, 5, 6, 5, 5, 5, 4, 6, 7, 3, 12, 13, 9, 10, 2]}, "mean_frequency_cm-1": 261, "mean_frequency_by_element_cm-1": {"Co": 244, "Cr": 221, "S": 281}, "debye_temperature_of_the_mean_frequency_K": 502, "widest_gap_cm-1": 0, "zero_point_energy_meV_per_atom": 48.6, "vibrational_free_energy_meV_per_atom": {"50 K": 48, "100 K": 47, "200 K": 37, "298 K": 18, "600 K": -81, "1000 K": -271}, "vibrational_entropy_J_per_K_mol_atoms": {"50 K": 1.0, "100 K": 4.8, "200 K": 14.7, "298 K": 22.8, "600 K": 38.9, "1000 K": 51.4}, "isochoric_heat_capacity_J_per_K_mol_atoms": {"50 K": 2.6, "100 K": 9.5, "200 K": 18.5, "298 K": 21.7, "600 K": 24.1, "1000 K": 24.6}, "isochoric_specific_heat_at_298_K_J_per_g_K": 0.523, "mean_on_site_force_constant_N_per_m": {"Co": 232, "Cr": 177, "S": 161}, "rms_displacement_along_one_axis_at_298_K_Å": {"Co": 0.066, "Cr": 0.078, "S": 0.076}, "rms_displacement_along_one_axis_at_0_K_Å": {"Co": 0.037, "Cr": 0.043, "S": 0.047}, "rms_displacement_by_axis_at_298_K_Å": {"Co": {"a": 0.063, "b": 0.062, "c": 0.072}, "Cr": {"a": 0.084, "b": 0.074, "c": 0.077}, "S": {"a": 0.074, "b": 0.072, "c": 0.081}}}, "ground_state": {"method": "r²SCAN", "program": "dft", "energy_above_hull_meV_per_atom": 66, "magnetic_order": "ferromagnetic", "kind_of_order_is_decided_in_this_method": false}, "notes_on_the_results": {"notes": ["With so small a gap the electrons are smeared by 0.15 eV, as a metal's are, which can put some of them across it.", "The band gap in r²SCAN is too small for Born charges, so the LO–TO splitting is left out near Γ, and the top of each band of modes may be too low. So may the highest frequency, and any gap between the bands may be too wide or not be real.", "The zone's boundary is listed only where a wave doubles the cell. The softest mode there has 47% of its kinetic energy on S, 40% on Co and 13% on Cr, and moves the atoms mostly along a.", "The spectrum has no gap wider than 6 cm⁻¹.", "The forces are those of its calculated ferromagnetic order at 0 K.", "The remaining notes are on the crystal's structure and ground state.", "The magnetic order is undecided, since the lowest states are too close to rank with confidence.", "The gap depends on the order: in r²SCAN and on the same k-points, another state, with opposed spins and no net moment, has a gap that is 0.27 eV wider.", "Calculated moments can open a gap as narrow as this crystal's in one that is really a metal, as r²SCAN's do in TaSe₂, though a real gap may also be wider."]}, "run_times": {"this_property": ["r²SCAN single point, 83 runs (spin-polarised): from 27 s (10 atoms, 384 k-points) to 3.2 min (20 atoms, 192 k-points) on 16 vCPUs, summing to 2.4 h.", "phonopy, phonon spectrum and thermal properties from given force constants (10 atoms): 1 s on 4 vCPUs (AMD EPYC).", "phonopy, phonon density of states from given force constants (10 atoms): 1 s on 4 vCPUs (AMD EPYC).", "phonopy, phonon dispersion from given force constants (10 atoms): 1 s on 4 vCPUs (AMD EPYC).", "Together these used 38 vCPU-hours."]}}